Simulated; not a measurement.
{"formula": "CoO", "space_group": "Fm-3m", "property": "relaxed structure and ground state", "method": {"name": "B3LYP", "program": "dft", "in_general": "The crystal is relaxed with density functional theory in a plane-wave PAW code, using B3LYP, a hybrid functional that was fitted to molecules, with a fifth of exact exchange, with spin. DFT starts from a learned potential's guess (PET-MAD or PET-OMat) where that lies near the starting structure, and from the starting structure too where the guess goes far. A few collinear magnetic orders are tried wherever a moment survives, and the relaxation keeps the starting symmetry unless such an order lowers it. All this is at 0 K, for perfectly ordered crystals, without zero-point energy, spin–orbit coupling, a Hubbard U or long-range dispersion forces. Here r²SCAN relaxes each crystal first and searches its magnetic orders. B3LYP then relaxes it again on a coarser k-mesh, and its energy is corrected to the usual mesh by the change that r²SCAN shows between the two. In HSE06, where we tested it, that leaves an error of about 2 meV per atom in an insulator, and up to 20 in a metal. Where both functionals give a crystal no moments and a gap of over 0.15 eV, and r²SCAN shows that the coarser mesh displaces its structure, that is corrected in the same way.", "caveats": ["The hcp Co that was compared keeps the crystal's symmetry. In our tests in HSE06, a state of its d orbitals with lower symmetry lay up to 0.11 eV per atom below that, though still above fcc Co."]}, "notes": ["The hcp Co that was compared keeps the crystal's symmetry. In our tests in HSE06, a state of its d orbitals with lower symmetry lay up to 0.11 eV per atom below that, though still above fcc Co."], "structure": {"cell": {"a": 4.295}, "sites": [["Co", "4a", 0, 0, 0], ["O", "4b", 0.5, 0.5, 0.5]], "relaxed_in": "B3LYP", "starting_structure": "a measured one from the Crystallography Open Database", "before_relaxation": {"space_group": "Fm-3m", "cell": {"a": 4.263}, "sites": [["Co", "4a", 0, 0, 0], ["O", "4b", 0.5, 0.5, 0.5]]}}, "values": {"volume_Å3_per_atom": 9.9, "density_g_per_cm3": 6.28, "formation_energy_eV_per_atom": -1.428, "band_gap_eV": 3.62, "least_direct_gap_eV": 4.09, "magnetic_order": "antiferromagnetic", "net_spin_moment_μB_per_formula_unit": 0.0, "largest_atomic_spin_moment_μB": 2.58}, "measured": ["Measured at an unlisted temperature: a = 4.263 Å (Sasaki et al., Proceedings of the Japan Academy Series B, 1979; COD 1533087). The relaxed volume is 2.3% larger."], "notes_on_the_results": {"notes": ["Relaxed CoO: space group Fm-3m, 2 atoms in the primitive cell, 9.90 Å³ per atom, 6.28 g/cm³", "Neighbours: Co has 6 O at 2.15 Å [CoO₆ octahedron]. O has 6 Co at 2.15 Å. The shortest Co–Co distance is 3.04 Å.", "Formation energy: −1.428 eV per atom, from ferromagnetic fcc Co (space group Fm-3m; B3LYP puts this form 191 meV per atom lower than hcp Co) and O₂ molecules.", "Magnetism: antiferromagnetic, with no net moment. Spins are opposed in half of the Co–Co pairs at 3.04 Å and in all at 4.29 Å. The spins form alternating (111) layers, 2.5 Å apart. The pairs that O bridges at over 140° are Co–O–Co at 4.29 Å (180°), all opposed. The moments within atomic spheres, whose radii are about 0.4 of each atom's shortest bond and so grow with it, are Co ±2.58 μB. r²SCAN searched the magnetic orders from 15 collinear starts, and its best with opposed spins was then relaxed in B3LYP, as were parallel spins. In B3LYP it lies 77 meV per Co below them.", "This order strains the crystal by up to 0.3%, which is averaged out in the structure above.", "r²SCAN had relaxed the crystal to 9.46 Å³ per atom.", "Band gap (B3LYP): 3.62 eV, indirect. The least direct gap is 4.09 eV. That is in the zone of the magnetic cell, which is twice as large as the crystal's primitive cell and folds its bands. On this structure r²SCAN's gap is 0.96 eV, and its least direct gap is 1.46 eV."]}, "run_times": {"this_calculation": ["r²SCAN single point, 25 runs: from 1 s (2 atoms, 432 k-points, spin-polarised) to 97 s (4 atoms, 1,323 k-points, spin-polarised) on 4 vCPUs (Intel Xeon), summing to 6.2 min.", "r²SCAN single point (2 atoms, 22×22×22 k-mesh, spin-polarised): 29 s on 16 vCPUs (Intel Xeon).", "r²SCAN relaxation, 3 runs (2 atoms, spin-polarised): from 12 s (17×17×17 k-mesh, 5 steps) to 3.4 min (17×17×17 k-mesh, 10 steps) on 4 vCPUs (Intel Xeon), summing to 4.0 min.", "r²SCAN relaxation, 2 runs (spin-polarised): 10 s (4 atoms, 500 k-points, 5 steps) and 88 s (2 atoms, 23×23×23 k-mesh, 4 steps) on 16 vCPUs (Intel Xeon).", "r²SCAN relaxation, with its SCF unconverged (4 atoms, 500 k-points, spin-polarised): 17 s on 4 vCPUs (Intel Xeon).", "B3LYP single point, 5 runs (spin-polarised): from 23 s (4 atoms, 256 k-points) to 61 s (2 atoms, 8×8×8 k-mesh) on 16 vCPUs, summing to 3.4 min.", "PBEsol+U single point, 5 runs (spin-polarised): from 2 s to 8 s (both of those: 4 atoms, 64 k-points) on 4 vCPUs (Intel Xeon), summing to 22 s.", "PBEsol+U search for the lowest filling of the orbitals, 2 runs (spin-polarised, light settings): 4 s (2 atoms, 5×5×5 k-mesh) and 7 s (4 atoms, 64 k-points) on 4 vCPUs (Intel Xeon).", "B3LYP relaxation, 2 runs (spin-polarised): 95 s (4 atoms, 256 k-points, 5 steps) and 3.7 min (2 atoms, 8×8×8 k-mesh, 8 steps) on 16 vCPUs (Intel Xeon).", "r²SCAN single point with band energies, 3 runs (4 atoms, 864 k-points, spin-polarised): from 82 s (bands at 15 k-points) to 89 s (bands at 300 k-points) on 4 vCPUs (Intel Xeon), summing to 4.2 min.", "B3LYP single point with band energies (4 atoms, 196 k-points, bands at 2 k-points, spin-polarised): 20 s on 16 vCPUs (Intel Xeon).", "Together these used 4.0 vCPU-hours."]}}